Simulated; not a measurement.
{"formula": "CaTa2Rh3", "space_group": "P4/mmm", "property": "plasma frequency and Fermi velocity", "method": {"name": "r²SCAN", "program": "The DFT code and BoltzTraP2 26.3.1", "known_error": "In our tests on 28 metals, its plasma frequencies missed the measured ones by 13% in the median and were mostly too high, most of all in the magnets Fe and FeSn, at 1.7 and 2.6 times the measured."}, "notes": ["BoltzTraP2 interpolated the bands from 3157 irreducible k-points. The sums over the Fermi surface are at 300 K, without spin–orbit coupling. The plasma frequency is Drude's, unscreened. All electrons are taken to have one mean free path λ, which isn't calculated. Correlations that make electrons heavier are left out."], "structure": {"cell": {"a": 3.163, "c": 10.627}, "sites": [["Ca", "1a", 0, 0, 0], ["Ta", "2g", 0, 0, 0.344], ["Rh", "1d", 0.5, 0.5, 0.5], ["Rh", "2h", 0.5, 0.5, 0.2153]], "relaxed_in": "r²SCAN", "starting_structure": "a calculated one from the Alexandria database"}, "values": {"plasma_frequency_eV": 3.6, "rms_fermi_velocity_1e5_m_per_s": 3.24, "resistivity_times_mean_free_path_1e-16_ohm_m2": 13.4, "lowest_plasma_frequency_eV": 1.66, "highest_plasma_frequency_eV": 4.25, "resistivity_times_mean_free_path_along_best_axis_1e-16_ohm_m2": 9.75, "resistivity_times_mean_free_path_along_worst_axis_1e-16_ohm_m2": 53.1}, "ground_state": {"method": "r²SCAN", "program": "dft", "energy_above_hull_meV_per_atom": 66, "magnetic_order": "none"}, "notes_on_the_results": {"notes": ["The plasma frequency is 4.25 eV in the ab plane and 1.66 along c, with a root mean square of 3.60. On their own k-mesh, these sums have 0.84 states per eV and atom at the Fermi level.", "The resistivity times λ is 9.75 × 10⁻¹⁶ Ω m² in the ab plane and 53.1 along c, with a harmonic mean of 13.4."]}, "run_times": {"this_property": ["r²SCAN single point with band energies, 6 runs (6 atoms, 400 k-points): from 12 s (bands at 84 k-points) to 23 s (bands at 320 k-points) on 4 vCPUs (AMD EPYC), summing to 1.9 min.", "r²SCAN single point with band energies, 4 runs (6 atoms, 400 k-points): from 10 s (bands at 462 k-points) to 18 s (bands at 1,578 k-points) on 16 vCPUs (AMD EPYC), summing to 52 s.", "BoltzTraP2, band interpolation and Boltzmann transport, 5 runs (6 atoms, 6 bands): from 5 s (84 irreducible k-points) to 97 s (3,157 irreducible k-points) on 4 vCPUs (AMD EPYC), summing to 2.1 min.", "Together these used 30 vCPU-minutes."]}}